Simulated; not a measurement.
{"formula": "C10H5F5Fe", "space_group": "P2_1/m", "property": "band gap", "method": {"name": "HSE06, without phonons or spin–orbit coupling, but for the values that name the coupling", "program": "dft", "known_error": "In our tests on crystals of molecules or rare-gas atoms, HSE06's gap was 2 to 4.6 eV narrower than our G₀W₀'s and 3.8 narrower than one measured band gap, though 0.3 above one edge of absorption."}, "notes": ["If this gap lies between the filled and the empty d levels of Fe, HSE06 may overstate it, since in pyrite it sets such levels over 1 eV farther apart than GW does (Zhang and Jiang, 2021, Front. Chem. 9, 747972).", "Coordinates of k are in the reciprocal axes of the conventional cell."], "values": {"band_gap_eV": 4.9, "gap_type": "indirect", "valence_top_at": "zone-boundary point k = (0.5, 0.5, −0.5)", "conduction_bottom_at": "Γ", "least_direct_gap_eV": 4.93, "least_direct_gap_at": "Γ", "band_gap_with_spin_orbit_eV": 4.86}, "structure": {"cell": {"a": 6.564, "b": 9.902, "c": 7.163, "beta": 112.49}, "sites": [["Fe", "2e", 0.0109, 0.25, 0.272], ["C", "2e", 0.1744, 0.25, 0.0883], ["C", "2e", 0.6844, 0.25, 0.0889], ["C", "4f", 0.1768, 0.6779, 0.5788], ["C", "4f", 0.2276, 0.1335, 0.2149], ["C", "4f", 0.2628, 0.6334, 0.784], ["C", "4f", 0.314, 0.1783, 0.4193], ["H", "2e", 0.622, 0.25, 0.9258], ["H", "4f", 0.1174, 0.6142, 0.4466], ["H", "4f", 0.279, 0.5298, 0.834], ["F", "2e", 0.1032, 0.25, 0.8869], ["F", "4f", 0.2116, 0.0054, 0.1533], ["F", "4f", 0.3944, 0.1011, 0.5838]], "relaxed_in": "r²SCAN+rVV10", "starting_structure": "a measured one from the Crystallography Open Database"}, "ground_state": {"method": "r²SCAN+rVV10", "program": "dft", "energy_above_hull_meV_per_atom": 483, "band_gap_eV": 3.23, "magnetic_order": "none"}, "notes_on_the_results": {"notes": ["The gap with spin–orbit coupling is HSE06's, less the 0.04 eV that the coupling takes from the gap in r²SCAN on this structure.", "The remaining notes are on the crystal's structure and ground state.", "Its volume ends 5% smaller than in the measured structure from which it began. The calculation leaves out thermal and zero-point expansion."]}, "run_times": {"this_property": ["HSE06 single point with band energies (42 atoms, 12 k-points, bands at 8 k-points): 30 s on 16 vCPUs (Intel Xeon).", "r²SCAN single point (42 atoms, 24 k-points): 14 s on 4 vCPUs (AMD EPYC).", "r²SCAN single point (42 atoms, 90 k-points): 13 s on 16 vCPUs (AMD EPYC).", "r²SCAN single point with band energies, 3 runs (42 atoms, 24 k-points): from 11 s (bands at 24 k-points) to 18 s (bands at 81 k-points) on 16 vCPUs (AMD EPYC), summing to 43 s.", "r²SCAN+SOC single point with band energies (42 atoms, 24 k-points, with a search for the band edges over many further k-points): 21 s on 16 vCPUs (AMD EPYC).", "Together these used 29 vCPU-minutes.", "Of these, the runs added for a study of the band edges with spin–orbit coupling (methods run: r²SCAN, r²SCAN+SOC) used 21 vCPU-minutes.", "A calculation may also rest on runs that weren't added for it."]}}